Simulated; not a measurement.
{"formula": "Rh2S3", "space_group": "Pbcn", "property": "the gap and the moments in HISS, a hybrid with two range separations", "method": {"name": "a middle-range hybrid, starting from the crystal as relaxed in r²SCAN", "program": "dft", "run_in": "HISS", "in_general": "HISS has exact exchange only at middle range (Lucero et al., 2012). Spin–orbit coupling and zero-point motion are left out. Allowing for those, in our tests it usually beat HSE06 in main-group semiconductors above 1.5 eV (tetrahedral ones mostly within 0.3), copper and silver halides, and wide-gap ionic crystals, though there it stays too narrow. Narrower gaps were too wide, and transition-metal oxides' by up to 3 eV. The DFT code gives the levels and the moments, and our own scripts find the band edges among them.", "caveats": ["The authors of HISS fitted its three parameters partly to the band gaps of a small set of solids, and this crystal may have been among them."]}, "notes": ["The DFT code calculated the crystal as relaxed in r²SCAN, with no atom moved, in HISS, which has exact exchange only at middle range, on PBE: at most 36%, where two electrons are 0.8 Å apart, and none where they meet or are far apart."], "structure": {"cell": {"a": 8.513, "b": 6.005, "c": 6.163}, "sites": [["Rh", "8d", 0.1064, 0.2487, 0.0327], ["S", "4c", 0, 0.548, 0.25], ["S", "8d", 0.1515, 0.1092, 0.3935]], "relaxed_in": "r²SCAN", "starting_structure": "a measured one from the Crystallography Open Database"}, "values": {"band_gap_by_HISS_in_eV": 1.59, "excess_of_the_least_direct_gap_over_the_band_gap_by_HISS_in_eV": 0}, "notes_on_the_results": {"notes": ["Band gap (HISS): 1.59 eV, direct, at Γ. r²SCAN's own gap is 0.46 eV, and direct."]}, "run_times": {"this_calculation": ["HISS single point with band energies (20 atoms, 64 k-points, bands at 1 k-point): 4.9 min on 16 vCPUs (Intel Xeon)."]}}